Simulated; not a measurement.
{"formula": "Cs2SrI4", "space_group": "C2/m", "property": "relaxed structure and formation energy", "method": {"name": "r²SCAN+rVV10", "program": "our DFT code"}, "notes": ["A learned potential took the relaxation's first steps, and DFT finished it. No distortion of lower symmetry was looked for, except any that an order of spins or orbitals brings, so the crystal may be unstable against one.", "The values with spin–orbit coupling rest on a further run, with no atom moved. All the others leave it out. In our tests on six compounds, our DFT code and VASP differed by 0.01 eV per atom on average in the coupling's effect on the formation energy.", "The hull is built from a list of measured and predicted phases of these elements, in the same method. Most of those were relaxed by a learned potential and then loosely by DFT, which in a few left the potential's cell as it was.", "A label such as I1 counts that element's sites, in the structure's order.", "The formation energy is relative to bcc Cs, fcc Sr (ferromagnetic in r²SCAN+rVV10, unlike the real metal; the moments lower that metal by about 8 meV per Sr atom) and solid I₂.", "Our list of phases has no other structure of this formula, so none was compared.", "The gap of a halide in r²SCAN+rVV10 is typically 25 to 35% too narrow, by our tests.", "With spin–orbit coupling a gap in r²SCAN+rVV10 is usually too narrow, so it needn't be nearer the real one than the gap without."], "values": {"formation_energy_eV_per_atom": -1.867, "energy_above_hull_meV_per_atom": 13, "cohesive_energy_eV_per_atom": 3.2, "band_gap_eV": 3.9, "gap_is_direct": false, "least_direct_gap_eV": 4.25, "density_g_per_cm3": 4.26, "volume_Å3_per_atom": 47.99, "magnetic_order": "none", "formation_energy_with_spin_orbit_eV_per_atom": -1.851, "band_gap_with_spin_orbit_eV": 3.67, "least_direct_gap_with_spin_orbit_eV": 4.01, "dimensions_of_bonding": 3, "is_polar": false, "nearest_neighbours_Å": {"Sr–I": 3.26, "Cs–I": 3.86}, "neighbours": {"Cs": "8 I at 3.86 to 4.22 Å", "Sr": "6 I (2 at 3.26 and 4 at 3.28 Å) [SrI₆ octahedron, angles 83 to 97°]", "I1": "1 Sr at 3.26 Å and 5 Cs (2 at 3.87, 2 at 4.02 and 1 at 4.22 Å)", "I2": "2 Sr at 3.28 Å (97° apart) and 3 Cs (2 at 3.86 and 1 at 3.93 Å)"}, "lowest_mixture_of_other_formulas": [{"formula": "CsSr2I5", "space_group": "P2_1/c", "share_of_atoms": 0.571, "formation_energy_eV_per_atom": -1.937, "structure_is_from": "the Materials Project"}, {"formula": "CsI", "space_group": "Pm-3m", "share_of_atoms": 0.429, "formation_energy_eV_per_atom": -1.802, "structure_is_from": "the Materials Project"}], "energy_above_that_mixture_meV_per_atom": 13}, "structure": {"cell": {"a": 14.782, "b": 4.915, "c": 10.254, "beta": 115.59}, "sites": [["Cs", "4i", 0.3458, 0, 0.3309], ["Sr", "2a", 0, 0, 0], ["I", "4i", 0.0655, 0, 0.3467], ["I", "4i", 0.3406, 0, 0.9442]], "relaxed_in": "r²SCAN+rVV10", "before_relaxation": {"source": "a calculated one from the Alexandria database", "space_group": "C2/m", "cell": {"a": 15.428, "b": 5.01, "c": 10.35, "beta": 115.6}, "sites": [["Cs", "4i", 0.3452, 0, 0.3292], ["Sr", "2a", 0, 0, 0], ["I", "4i", 0.06, 0, 0.3448], ["I", "4i", 0.3448, 0, 0.9432]]}}, "notes_on_the_results": {"notes": ["Through its 6 I, Sr shares edges with 2 Sr. That count leaves out Cs.", "No moments survive from a start with parallel spins.", "The band gap is indirect, from Γ to the zone-boundary point k = (1, 0, 0). The least direct gap lies at a point near k = (0.86, 0, 0.14). Here k is in the reciprocal axes of the conventional cell."], "on_the_method": {"known_error": "On compounds with a large volume per atom in our tests, it missed measured formation enthalpies by 0.06 eV per atom and volumes by 1.7% on average. Its competing phases and elements may have used any of our builds. Put on one zero, their energies agreed within 0.13 meV per atom in nine of ten, but about one magnetic run in fifty ended in another state."}}, "run_times": {"relaxation_and_ground_state": ["The learned potential PET-MAD, first guess at the structure, which DFT may not use (7 atoms): 13 s on 4 vCPUs (AMD EPYC).", "Our DFT code, r²SCAN+rVV10 single point, 2 runs (7 atoms): 8 s (24 k-points) and 17 s (30 k-points, spin-polarised) on 4 vCPUs (Intel Xeon).", "Our DFT code, r²SCAN+rVV10 relaxation (7 atoms, 30 k-points, 6 steps): 23 s on 4 vCPUs (Intel Xeon).", "Our DFT code, r²SCAN+rVV10 relaxation (7 atoms, 120 k-points, 2 steps): 9 s on 16 vCPUs (Intel Xeon).", "Our DFT code, r²SCAN+rVV10 single point with band energies (7 atoms, 30 k-points, bands at 89 k-points): 14 s on 16 vCPUs (Intel Xeon).", "Our DFT code, r²SCAN+rVV10 single point with band energies, 2 runs (7 atoms, 30 k-points): 9 s (bands at 11 k-points) and 13 s (bands at 22 k-points) on 4 vCPUs (Intel Xeon).", "Our DFT code, r²SCAN+rVV10+SOC single point with band energies, 2 runs (7 atoms, 24 k-points): 13 s (bands at 13 k-points) and 16 s (with a search for the band edges over many further k-points) on 16 vCPUs (Intel Xeon).", "Together these used 19 vCPU-minutes."]}}